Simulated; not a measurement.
{"formula": "Ba3Bi2O6", "space_group": "I4/mmm", "property": "electronic permittivity and Born charges", "method": {"name": "HSE06 perturbation theory, with the ions held, on the structure from r²SCAN", "program": "dft", "known_error": "In our tests of HSE06 on 19 crystals without moments, the electronic permittivity was typically 2% from the measured one, and at worst 35% too low."}, "notes": ["The indices and the reflectance, at normal incidence, hold well below the gap and above the vibrations, and the polarisability is by Clausius and Mossotti's relation. A single permittivity is a mean over directions, and the single index and the reflectance follow from the mean electronic permittivity. The principal indices are listed lowest first, and the birefringence is their spread.", "Tensors have x along a and y in the plane of a and b, and a Born tensor is that of the atom at its site's listed position, with a row for each direction of the field. An element's sites are numbered in the structure's order.", "The structure's stability wasn't tested in HSE06.", "The values leave out spin–orbit coupling."], "caution": "Some of these results are doubtful; see the notes after them.", "values": {"electronic_permittivity": 5.3, "refractive_index": 2.3, "principal_refractive_indices": [2.177, 2.363, 2.363], "birefringence": 0.185, "reflectance_below_the_gap": 0.156, "electronic_polarisability_Å3_per_formula_unit": 29.9, "electronic_permittivity_tensor": [[5.58, 0, 0], [0, 5.58, 0], [0, 0, 4.74]], "born_charges_e": [{"site": "Ba1", "mean": 2.86, "tensor": [[2.93, 0, 0], [0, 2.93, 0], [0, 0, 2.73]]}, {"site": "Ba2", "mean": 2.72, "tensor": [[2.4, 0, 0], [0, 2.4, 0], [0, 0, 3.37]]}, {"site": "Bi", "mean": 4.63, "tensor": [[5.75, 0, 0], [0, 5.75, 0], [0, 0, 2.38]]}, {"site": "O1", "mean": -2.63, "tensor": [[-1.78, 0, 0], [0, -1.78, 0], [0, 0, -4.33]]}, {"site": "O2", "mean": -3.07, "tensor": [[-5.99, 0, 0], [0, -1.84, 0], [0, 0, -1.39]]}]}, "structure": {"cell": {"a": 4.569, "c": 20.377}, "sites": [["Ba", "2a", 0, 0, 0], ["Ba", "4e", 0, 0, 0.1808], ["Bi", "4e", 0, 0, 0.4067], ["O", "4e", 0, 0, 0.3041], ["O", "8g", 0, 0.5, 0.0927]], "relaxed_in": "r²SCAN", "starting_structure": "a calculated one, made by putting other elements into a structure from the Materials Project or the Crystallography Open Database and relaxing it with the learned potential PET-OMat"}, "ground_state": {"method": "r²SCAN", "program": "dft", "energy_above_hull_meV_per_atom": 42, "magnetic_order": "none"}, "notes_on_the_results": {"notes": ["Where the gap without exact exchange is narrow or closed, as it is here, HSE06's electronic permittivity can be far off. In our test on PbS, as HSE06 relaxed it, it was 24% too low.", "The remaining notes are on the crystal's structure and ground state.", "The crystal lies 42 meV per atom above another structure of this formula, one built by analogy with a form of Ba₃Sb₂O₆, in space group P-1.", "At its size, the gap in r²SCAN is typically 20 to 40% too narrow, by our tests, and can be under half the real one."]}, "run_times": {"this_property": ["HSE06 single point (11 atoms, 75 k-points): 17 s on 16 vCPUs (AMD EPYC).", "HSE06 DFPT permittivity and Born charges with their ground state (11 atoms, 75 k-points, 144-point k-mesh for the field's response in a reduced basis, 1,536-point k-mesh for the sum of the electric susceptibility, 3×3×3 k-mesh for the exact exchange in that response): 38 min on 32 vCPUs (Intel Xeon).", "Together these used 20 vCPU-hours."]}}